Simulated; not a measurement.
{"formula": "Sr2Pd4ZnSn3", "space_group": "P-4m2", "property": "orbital make-up of the electronic states", "method": {"name": "r²SCAN, with Löwdin's projections of the states", "program": "our DFT code", "known_error": "In our tests on 61 crystals, our DFT code and VASP agreed within 0.05 eV on a centre and 1 point on a share nine times in ten, but another choice of orbitals often changes a share by 10 to 60% of itself, and typically moves a centre by 0.1 eV, or by 0.3 for an early metal's d and 0.7 for a metal's p."}, "notes": ["Our DFT code projects the states on free atoms' orbitals, made orthogonal by Löwdin's method, and our own script averages over energy, so counts and shares are approximate.", "A shell's centre is the mean energy of the middle 80% of its filled states, over all its element's atoms, and its marks are the means around their 10% and 90% points. Its count includes its share of the bonds, so a formally empty shell has one too.", "In our tests against measurement (in arXiv:1505.05245 and arXiv:2007.11150), r²SCAN put the d states of Zn and Cd 1.6 to 3.2 eV too high.", "Energies are from the Fermi level, and states are counted down to −12 eV, or −17 for Zn 3d, Sn 5s and Sn 5p. A shell may have gaps between its marks, so its centre is a mean and needn't be a level. Weight in a distant band can pull a mark far out, and the centre too.", "Densities of states are of both spins, and are converged to about 5%, except beside narrow peaks and in dips. Those at the Fermi level are averaged over about 0.1 eV, so beside a steep edge they take in its tail.", "The rest of the states lies in shells that aren't named, such as most elements' outer s, or in no orbital, as between the atoms. Most metals' empty p shells aren't projected on, so their neighbours' counts and shares take in part of that weight.", "The empty d shell of Sr is projected on for the shares, and not for the counts.", "The d shell of Sr is wide enough to take in part of the neighbours' states, so its weight at the Fermi level can be too high.", "These states are calculated without spin–orbit coupling, which would split Sn 5p."], "values": {"filled_shells": {"Pd 4d": {"electrons_per_atom": 9.4, "centre_eV": -3.22, "lower_mark_eV": -4.4, "upper_mark_eV": -2.1}, "Zn 3d": {"electrons_per_atom": 10.0, "centre_eV": -7.32, "lower_mark_eV": -7.4, "upper_mark_eV": -7.2}, "Sn 5s": {"electrons_per_atom": 1.5, "centre_eV": -7.58, "lower_mark_eV": -8.8, "upper_mark_eV": -2.2}, "Sn 5p": {"electrons_per_atom": 3.1, "centre_eV": -2.66, "lower_mark_eV": -4.8, "upper_mark_eV": -0.4}}, "states_at_the_fermi_level_per_eV_per_atom": 0.48, "mean_states_per_eV_per_atom_in_ranges_from_the_fermi_level": {"−1.5 to 0 eV": 0.45, "−0.3 to 0 eV": 0.5, "0 to 0.3 eV": 0.47, "0 to 1.5 eV": 0.4}, "shares_at_the_fermi_level_percent": {"Sn 5p": 43, "Pd 4d": 21, "Sr 4d": 20, "Sn 5s": 3, "the rest": 13}, "states_at_the_fermi_level_per_eV_per_atom_of_its_element": {"Sr 4d": 0.48, "Pd 4d": 0.25, "Zn 3d": 0.007, "Sn 5s": 0.048, "Sn 5p": 0.69}}, "structure": {"cell": {"a": 4.63, "c": 10.504}, "sites": [["Sr", "2g", 0, 0.5, 0.2497], ["Pd", "1a", 0, 0, 0], ["Pd", "1b", 0.5, 0.5, 0], ["Pd", "2g", 0, 0.5, 0.621], ["Zn", "1c", 0.5, 0.5, 0.5], ["Sn", "1d", 0, 0, 0.5], ["Sn", "2g", 0, 0.5, 0.8736]], "relaxed_in": "r²SCAN", "starting_structure": "a calculated one from the Alexandria database"}, "ground_state": {"method": "r²SCAN", "program": "our DFT code", "energy_above_hull_meV_per_atom": 25, "magnetic_order": "none"}, "notes_on_the_results": {"notes": ["Within 1.5 eV of the Fermi level the density of states, per eV and atom and averaged over about 0.1 eV, is highest (0.57) at −0.50 eV. Within 1.5 eV of the Fermi level it is lowest (0.28) at −1.25 eV."]}, "run_times": {"this_property": ["Our DFT code, r²SCAN single point with density of states, 2 runs (10 atoms, 256 k-points, 1,372-point k-mesh for the density of states): 33 to 39 s each on 16 vCPUs (AMD EPYC).", "Of these, the runs added for the analysis of the shells (methods run: r²SCAN) used 10 vCPU-minutes.", "Of these, the runs added for the analysis of the Fermi level (methods run: r²SCAN) used 8.8 vCPU-minutes.", "A calculation may also rest on runs that weren't added for it."]}}